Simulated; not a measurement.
{"formula": "TiNb2O7", "space_group": "Cm", "property": "relaxed structure and formation energy", "method": {"name": "r²SCAN", "program": "dft", "known_error": "On oxides and halides in our tests, it missed measured formation enthalpies by 0.07 eV per atom and volumes by 1% on average. Its competing phases and elements may have used any of our builds. Put on one zero, their energies agreed within 0.13 meV per atom in nine of ten, but about one magnetic run in fifty ended in another state."}, "notes": ["A learned potential took the relaxation's first steps, and DFT finished it. No distortion of lower symmetry was looked for, except any that an order of spins or orbitals brings, so the crystal may be unstable against one.", "The hull is built from a list of measured and predicted phases of these elements, in the same method. Most of those were relaxed by a learned potential and then loosely by DFT, which in a few left the potential's cell as it was.", "In our tests the cohesive energies of 22 transition metals missed by 0.4 eV per atom on average, and a compound carries its elements' errors in proportion.", "A label such as Ti1 counts that element's sites, in the structure's order.", "The formation energy is relative to ω-Ti (lower in r²SCAN than its usual form), bcc Nb and O₂ molecules.", "The gap in r²SCAN is typically 20 to 30% too narrow, by our tests."], "structure": {"cell": {"a": 20.558, "b": 3.809, "c": 11.908, "beta": 120.61}, "sites": [["Ti", "2a", 0, 0, 0], ["Ti", "2a", 0.2161, 0, 0.728], ["Ti", "2a", 0.5937, 0, 0.725], ["Nb", "2a", 0.1106, 0, 0.3647], ["Nb", "2a", 0.1772, 0, 0.9891], ["Nb", "2a", 0.2931, 0, 0.3643], ["Nb", "2a", 0.3684, 0, 0.9897], ["Nb", "2a", 0.4126, 0, 0.7351], ["Nb", "2a", 0.4772, 0, 0.3646], ["O", "2a", 0.0013, 0, 0.3614], ["O", "2a", 0.0431, 0, 0.1683], ["O", "2a", 0.0839, 0, 0.9817], ["O", "2a", 0.1198, 0, 0.7646], ["O", "2a", 0.1669, 0, 0.5494], ["O", "2a", 0.193, 0, 0.3443], ["O", "2a", 0.2432, 0, 0.163], ["O", "2a", 0.2675, 0, 0.9433], ["O", "2a", 0.3165, 0, 0.7797], ["O", "2a", 0.3437, 0, 0.5578], ["O", "2a", 0.3922, 0, 0.3744], ["O", "2a", 0.4184, 0, 0.17], ["O", "2a", 0.4667, 0, 0.9569], ["O", "2a", 0.5035, 0, 0.7405], ["O", "2a", 0.5424, 0, 0.5525], ["O", "2a", 0.5832, 0, 0.3574], ["O", "2a", 0.6654, 0, 0.9398], ["O", "2a", 0.6946, 0, 0.7358], ["O", "2a", 0.7924, 0, 0.356], ["O", "2a", 0.8907, 0, 0.9834], ["O", "2a", 0.9214, 0, 0.7829]], "relaxed_in": "r²SCAN", "before_relaxation": {"source": "a calculated one from the Materials Project", "space_group": "Cm", "cell": {"a": 20.718, "b": 3.841, "c": 11.993, "beta": 120.71}, "sites": [["Ti", "2a", 0, 0, 0], ["Ti", "2a", 0.2168, 0, 0.7289], ["Ti", "2a", 0.5959, 0, 0.7261], ["Nb", "2a", 0.1112, 0, 0.3652], ["Nb", "2a", 0.177, 0, 0.9884], ["Nb", "2a", 0.294, 0, 0.3652], ["Nb", "2a", 0.3688, 0, 0.9892], ["Nb", "2a", 0.4147, 0, 0.7368], ["Nb", "2a", 0.4781, 0, 0.3656], ["O", "2a", 0.0022, 0, 0.3617], ["O", "2a", 0.0434, 0, 0.1684], ["O", "2a", 0.0838, 0, 0.9822], ["O", "2a", 0.1207, 0, 0.7637], ["O", "2a", 0.168, 0, 0.5512], ["O", "2a", 0.1936, 0, 0.3445], ["O", "2a", 0.2438, 0, 0.1628], ["O", "2a", 0.2673, 0, 0.942], ["O", "2a", 0.3167, 0, 0.7796], ["O", "2a", 0.3446, 0, 0.5587], ["O", "2a", 0.3932, 0, 0.3763], ["O", "2a", 0.4184, 0, 0.1703], ["O", "2a", 0.4678, 0, 0.9576], ["O", "2a", 0.5052, 0, 0.7402], ["O", "2a", 0.544, 0, 0.5538], ["O", "2a", 0.5837, 0, 0.3579], ["O", "2a", 0.6647, 0, 0.9373], ["O", "2a", 0.6956, 0, 0.7366], ["O", "2a", 0.7926, 0, 0.3543], ["O", "2a", 0.8921, 0, 0.9834], ["O", "2a", 0.9235, 0, 0.7858]]}}, "values": {"formation_energy_eV_per_atom": -3.011, "energy_above_hull_meV_per_atom": 9, "cohesive_energy_eV_per_atom": 6.75, "band_gap_eV": 2.52, "gap_is_direct": false, "least_direct_gap_eV": 2.79, "density_g_per_cm3": 4.29, "volume_Å3_per_atom": 13.38, "magnetic_order": "none", "dimensions_of_bonding": 3, "is_polar": true, "nearest_neighbours_Å": {"Ti–O": 1.73, "Nb–O": 1.81}, "neighbours": {"Ti1 and Ti3": "6 O at 1.73 to 2.24 Å [TiO₆ octahedron, uneven bonds, angles 76 to 102°]", "Ti2": "6 O (4 at 1.83 to 1.97 and 2 at 2.22 to 2.23 Å) [TiO₆ octahedron, uneven bonds, angles 74 to 105°]", "Nb1, Nb3 and Nb6": "6 O at 1.81 to 2.23 Å [NbO₆ octahedron, uneven bonds, angles 75 to 105°]", "Nb2 and Nb4": "6 O at 1.81 to 2.31 Å [NbO₆ octahedron, uneven bonds, angles 73 to 104°]", "Nb5": "6 O (4 at 1.84 to 1.97 and 2 at 2.29 Å) [NbO₆ octahedron, uneven bonds, angles 73 to 104°]", "O1 and O16": "3 Nb (2 at 1.97 to 1.98 and 1 at 2.23 Å, the nearest two 149 to 150° apart)", "O2, O3, O5 and O15": "1 Ti at 1.73 to 1.85 Å and 1 Nb at 1.87 to 2.02 Å (Ti–O–Nb 170 to 177°)", "O4": "3 Ti (2 at 1.97 and 1 at 2.23 Å, the nearest two 150° apart) and 1 Nb at 2.31 Å", "O6, O10, O11, O12 and O19": "2 Nb at 1.81 to 1.99 Å (166 to 177° apart)", "O7": "2 Nb at 1.81 and 2.07 Å (165° apart)", "O8": "2 Nb at 1.86 and 2.18 Å and 1 Ti at 2.22 Å", "O9": "1 Ti at 1.83 Å and 2 Nb at 2.16 and 2.29 Å", "O13": "2 Ti at 2.00 Å (144° apart) and 2 Nb at 2.25 and 2.29 Å", "O14": "1 Nb at 1.84 Å and 1 Ti at 1.96 Å (Nb–O–Ti 174°)", "O17, O20 and O21": "2 Nb at 1.97 Å and 1 Ti at 2.15 to 2.24 Å", "O18": "3 Ti (2 at 1.97 and 1 at 2.01 Å)"}, "shortest_distances_of_other_pairs_Å": {"Ti–Nb": 3.1, "Ti–Ti": 3.14, "Nb–Nb": 3.34}, "lowest_mixture_of_other_formulas": [{"formula": "Nb2O5", "space_group": "C2/c", "share_of_atoms": 0.7, "formation_energy_eV_per_atom": -2.889, "structure_is_from": "the Materials Project"}, {"formula": "TiO2", "space_group": "I4_1/amd", "share_of_atoms": 0.3, "formation_energy_eV_per_atom": -3.326, "structure_is_from": "the Materials Project"}], "energy_above_that_mixture_meV_per_atom": 9}, "measured": ["Measured on TiNb2O7 (monoclinic, C2/m): density 4.34 g/cm³."], "notes_on_the_results": {"notes": ["Through its 6 O, Ti1 shares edges with 4 Nb, and corners with 2 Ti (Ti–O–Ti 144°) and 2 Nb. Through their 6 O, Ti2 and Ti3 each share edges with 2 Ti and 2 Nb, and corners with 2 Ti (Ti–O–Ti 150 to 151°) and 2 Nb. Through its 6 O, each Nb shares edges with 0 to 3 Ti and 0 to 2 Nb, and corners with 0 to 2 Ti and 3 to 6 Nb (Nb–O–Nb 149 to 177°).", "The TiO₂ in the mixture lies 14 meV per atom below its usual form, which is in space group P4_2/mnm (COD 9001681).", "Another structure of this formula, one from the Materials Project in space group P1, lies 4 meV per atom below the crystal, which counts as a tie, and has nearly the same volume.", "No moments survive from a start with parallel spins.", "The band gap is indirect, from the zone-boundary point k = (0.5, 0.5, −0.5) to Γ. The least direct gap lies at a point near k = (0.25, 0, 0.11). Here k is in the reciprocal axes of the conventional cell."]}, "run_times": {"relaxation_and_ground_state": ["The learned potential PET-MAD, first guess at the structure, which DFT may not use (30 atoms): 22 s on 4 vCPUs (AMD EPYC).", "r²SCAN single point, 2 runs (30 atoms): 13 s (24 k-points, spin-polarised) and 16 s (120 k-points) on 16 vCPUs (AMD EPYC).", "r²SCAN relaxation (30 atoms, 24 k-points, 7 steps): 15 s on 16 vCPUs (AMD EPYC).", "r²SCAN single point with band energies, 3 runs (30 atoms, 24 k-points): from 11 s (bands at 11 k-points) to 24 s (bands at 63 k-points) on 16 vCPUs (AMD EPYC), summing to 51 s.", "Together these used 27 vCPU-minutes."]}}